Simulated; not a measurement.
{"material": "amorphous Hf₅₀Pb₅₀ oxide", "family": "optical oxide films and glasses", "design": {"base": "Pb", "second": "Hf", "second_percent": 50, "third": null, "third_percent": 0, "fourth": null, "fourth_percent": 0}, "nominal_atomic_percent": {"Hf": 20.0, "O": 60.0, "Pb": 20.0}, "method": "The learned potential PET-MAD-S 1.6 cooled 6 melts of about 100 atoms (starting temperature 4400 to 4500 K) at 97 to 99 K/ps, with its pressure corrected to DFT's, to 45% of their starting temperature, and then to 300 K in a few ps. r²SCAN+rVV10 then relaxed each glass's atoms and volume at 0 K. Springs kept the hot anions from pairing. So fast a quench leaves more disorder than a real glass has, and the composition may really crystallise or unmix. VASP then calculated the cells in r²SCAN+rVV10 at one k-point, without spin. A cell counts as relaxed if no force is over 0.15 eV/Å. A learned potential proposes how the ions follow a strain or a field, and directions in which it slides are pinned. That can leave one cell's modulus a fifth too high. The moduli are Voigt's averages, an upper bound. Neighbours are counted within 1.32 times the cation's usual distance to its three nearest anions, and their means are over the cations. The mean bond length averages each kind of bond's median. The formation energy is from the elements' crystals and molecules, whose runs had their own cutoff and k-meshes, with no correction. The electrons' responses are plain r²SCAN's. The spectrum is of independent electrons on a finer mesh, with the empty bands raised by HSE06's shift. Tauc's line is fitted where α is 30,000 to 200,000 per cm, and no gap is given where it ends well below the cells' lowest transitions. The index is at 633 nm, from ε∞ in a finite field, with that spectrum's dispersion.", "check_against_measurements": {"summary": "Against measurements on dense films and bulk glasses of oxides and oxynitrides, this method's mean error, and its root-mean-square error in a change, were: density 1% low and 5% (45 cases); Young's modulus 18% low and 21% (29 cases); index 1% high and 3% (34 cases); dielectric constant κ 3% low and 37% (76 cases); Tauc gap 13% low and 23% (31 cases, and 1 with no value). Over amorphous materials of all sorts, they were 1% high and 2% for 50 bond lengths, and 1% high and 13% for 53 coordination numbers. No formation energy or thermal conductivity was compared.", "properties": {"density": {"bar": "met", "least_change_taken_as_resolved": "12%"}, "Young's modulus": {"bar": "missed, with an error in a change of 21% (23% among films), against a bar of 11% and 64% for predicting no change", "least_change_taken_as_resolved": "26%"}, "refractive index": {"bar": "missed, with an error in a change of 4.1% among films, against a bar of 3.5% and 19% for predicting no change", "least_change_taken_as_resolved": "7%"}, "dielectric constant κ": {"bar": "missed, with an error in a change of 37% (45% among films), against a bar of 15% and 90% for predicting no change", "least_change_taken_as_resolved": "57%"}, "Tauc gap": {"bar": "missed, with an error in a change of 23%, against a bar of 9% and 39% for predicting no change", "least_change_taken_as_resolved": "26%"}, "mean bond length": {"bar": "missed, with an error in a change of 2.7% among films, against a bar of 2% and 22% for predicting no change", "least_change_taken_as_resolved": "4%"}, "mean coordination number": {"bar": "missed, with an error in a change of 13% (15% among films), against a bar of 10% and 69% for predicting no change", "least_change_taken_as_resolved": "17%"}}}, "density_g_per_cm3": {"mean": 8.74, "standard_error": 0.098, "cells": 6}, "youngs_modulus_gpa": {"mean": 58.453, "standard_error": 3.187, "cells": 6}, "refractive_index": {"mean": 2.277, "standard_error": 0.017, "cells": 3}, "static_dielectric_constant": {"mean": 22.132, "standard_error": 0.358, "cells": 3}, "tauc_gap_ev": {"mean": 3.157, "standard_error": 0.034, "cells": 3}, "mean_coordination": {"mean": 5.317, "standard_error": 0.041, "cells": 6}, "mean_bond_length_angstrom": {"mean": 2.237, "standard_error": 0.006, "cells": 6}, "formation_energy_ev_per_atom": {"mean": -2.699, "standard_error": 0.006, "cells": 6}, "reuss_lower_bound_on_youngs_modulus_gpa": 53.651, "neighbours": {"Hf": {"O": {"number": 5.842, "median_distance_angstrom": 2.078}}, "O": {"Hf": {"number": 1.947, "median_distance_angstrom": 2.078}, "Pb": {"number": 1.597, "median_distance_angstrom": 2.432}}, "Pb": {"O": {"number": 4.792, "median_distance_angstrom": 2.432}}}, "spectrum": {"note": "Near and below the gap it includes the defect states that so fast a quench leaves.", "photon_energy_ev": [2.2, 2.7, 3.2, 3.7, 4.2, 4.7, 5.2, 5.7, 6.2], "epsilon_2": [0.0, 0.0, 0.016, 0.324, 1.283, 2.239, 3.338, 4.205, 4.994]}, "notes_on_the_results": {"remarks": ["Cell 4 gave no response to a field. The electrons didn't reach self-consistency.", "HSE06's highest filled and lowest empty levels at Γ, which may be a defect's, lie 3.47, 3.13, 3.52, 3.56 eV apart in the cells. It puts the six levels on each side of the gap 0.68 eV further apart, on average, than r²SCAN does.", "Tauc's line is fitted to the cells' mean r²SCAN spectrum of independent electrons, raised by that much, where α is 30,000 to 200,000 cm⁻¹. α first reaches 10,000 cm⁻¹ at 3.55 eV and 100,000 cm⁻¹ at 4.20 eV.", "The cells' own indices are 2.296, 2.293, 2.242, and those cells' mean density is 8.920 g/cm³."]}, "run_times": ["melt and quench on the learned potential PET-MAD-S 1.6 (with VASP's single points, to correct its pressure), 6 runs (100 atoms): 7,382 to 7,912 s each on 4 vCPUs (AMD EPYC).", "r²SCAN+rVV10 relaxation in VASP, 6 runs (100 atoms): 523 to 1,856 s each on 16 vCPUs (AMD EPYC, Intel Xeon).", "r²SCAN response to a field in VASP, 3 runs (100 atoms): 1,383 to 3,286 s each on 16 vCPUs (AMD EPYC, Intel Xeon).", "r²SCAN response to a field in VASP (again, by damped steps, as the Born charges had missed their sum rule), 3 runs (100 atoms): 2,037 to 3,852 s each on 16 vCPUs (AMD EPYC, Intel Xeon).", "r²SCAN+rVV10 force constants in VASP, 3 runs (100 atoms): 694 to 1,022 s each on 16 vCPUs (AMD EPYC, Intel Xeon).", "r²SCAN+rVV10 elastic constants in VASP, 6 runs (100 atoms): 1,235 to 2,262 s each on 16 vCPUs (AMD EPYC, Intel Xeon).", "HSE06 levels in VASP, 4 runs (100 atoms): 283 to 528 s each on 16 vCPUs (AMD EPYC, Intel Xeon).", "r²SCAN optical spectrum in VASP, 4 runs (100 atoms): 834 to 1,306 s each on 16 vCPUs (AMD EPYC, Intel Xeon).", "r²SCAN response to a field in VASP, with no result: 24,951 s on 16 vCPUs (AMD EPYC)."]}